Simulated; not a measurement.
{"formula": "Fe6Ni5Ga", "space_group": "Immm", "property": "magnetic moments under pressure", "method": {"name": "r²SCAN, from cells of slightly less and more volume with the shape and atoms relaxed, at 0 K", "program": "dft", "known_error": "In our tests of r²SCAN on three strongly magnetic metals, the net moment's fall with pressure was within 12% of the measured one in two of them, but three times too small in YFe₂, and in 29 crystals whose d ln m/d ln V was 1 or more, another meta-GGA found no magnetic order in half, and typically differed by a factor of two in the rest."}, "notes": ["The remaining notes are on the crystal's structure and ground state.", "r²SCAN puts the magnetic metals Cr, Fe and Co too low in energy beside many of their compounds, so one that has been made can seem unstable, most of all where that element is among its competing phases.", "r²SCAN can give a metal moments that are too large, or that the real one lacks, and can choose the wrong order."], "structure": {"cell": {"a": 3.569, "b": 7.293, "c": 10.541}, "sites": [["Fe", "4g", 0, 0.2373, 0], ["Fe", "8l", 0, 0.2565, 0.3313], ["Ni", "2b", 0, 0.5, 0.5], ["Ni", "4i", 0, 0, 0.1707], ["Ni", "4j", 0.5, 0, 0.336], ["Ga", "2c", 0.5, 0.5, 0]], "relaxed_in": "r²SCAN", "starting_structure": "a calculated one from the Alexandria database"}, "values": {"log_moment_slope_with_log_volume": 0.51, "hydrostatic_bulk_modulus_GPa": 186}, "ground_state": {"method": "r²SCAN", "program": "dft", "energy_above_hull_meV_per_atom": 26, "magnetic_order": "ferromagnetic"}, "notes_on_the_results": {"notes": ["With 2% less and more volume (steps of 0.02 in ln V), and the shape and atoms relaxed, in the same magnetic order, the pressure changes by +3.90 and −3.53 GPa, which is a bulk modulus of 186 GPa. Each 1% of volume changes a by 0.35%, b by 0.35% and c by 0.31%.", "The integral of the spin density's size, which is 1.92 μB per atom, changes by −1.00% when squeezed and by +1.02% when stretched, so d ln m/d ln V is 0.51. The net moment changes by −0.160 and +0.169 μB per formula unit."]}, "run_times": {"this_property": ["r²SCAN relaxation in a fixed cell, 8 runs (12 atoms, 675 k-points, spin-polarised): from 23 s (2 steps) to 78 s (3 steps) on 16 vCPUs, summing to 6.2 min."]}}